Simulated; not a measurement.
{"formula": "Sc3Cu4Sn2", "space_group": "P-62m", "property": "Bader charges", "method": {"name": "r²SCAN, with Bader's analysis of the density", "program": "our DFT code", "known_error": "In our tests on over 100 crystals, our DFT code's and VASP's mean charges of an element differed by 0.01 e in the median, and by about 0.3 e at most, in perchlorates, where our DFT code's match a calculation with all the electrons."}, "notes": ["Sites are numbered by element in the order of the structure's list, and are given only where an element's atoms differ by 0.05 e or more.", "A Bader charge is not an oxidation state: in a salt it's usually smaller, and in an alloy it also counts how the atoms share the space.", "Our own script averages the atoms' charges, and gives any maximum of the density on a bond between two like atoms of a non-metal or metalloid to those atoms.", "Electrons between the atoms, as in an electride, count as an atom's unless the density has a maximum there.", "The values leave out spin–orbit coupling."], "values": {"mean_charges_e": {"Sc": 1.52, "Cu": -0.51, "Sn": -1.27}, "charges_of_unlike_sites_e": {"Cu1": -0.7, "Cu2": -0.44}, "mean_basin_volumes_Å3": {"Sc": 12.0, "Cu": 16.8, "Sn": 28.6}}, "structure": {"cell": {"a": 6.666, "c": 4.164}, "sites": [["Sc", "3f", 0.394, 0, 0], ["Cu", "1a", 0, 0, 0], ["Cu", "3g", 0.7789, 0, 0.5], ["Sn", "2d", "1/3", "2/3", 0.5]], "relaxed_in": "r²SCAN", "starting_structure": "a calculated one from the Open Quantum Materials Database"}, "ground_state": {"method": "r²SCAN", "program": "our DFT code", "energy_above_hull_meV_per_atom": 101, "magnetic_order": "none"}, "run_times": {"this_property": ["Our DFT code, r²SCAN single point with Bader charges (9 atoms, 768 k-points): 71 s on 4 vCPUs (Intel Xeon)."]}}